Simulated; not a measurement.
{"formula": "TiW7", "space_group": "P4/mmm", "property": "surface energy and work function", "of": {"face": "(1 0 0)", "terminations": ["TiW3, with 4 W at 2.24 Å beneath it as cut", "4 W, with TiW3 at 2.24 Å beneath it as cut"]}, "method": {"name": "r²SCAN on a slab", "program": "dft", "known_error": "In our r²SCAN tests, work functions were 0.2 eV too low on average and up to 0.7 (37 faces of 16 crystals), and five elements' mean surface energies within 21% of measurement; compounds' are untested."}, "notes": ["The surface stress is rough: in our test on one face of a metal, it went from 0.8 to 1.9 N/m with the mesh and the thickness.", "The cut breaks 42.4 W–W (2.74 to 3.16 Å) and 14.1 Ti–W (2.74 to 3.16 Å) bonds per nm², for the two new faces together.", "The slab's two sides differ, so its energy and stress are their means, and any pair of numbers is in the order of the terminations.", "The slab is bare and stoichiometric. A learned potential (PET-OMat) chose its cut and starting positions, from which r²SCAN relaxed it, with its middle held. A reconstruction may have been missed, and no other thickness was tried.", "The values leave out spin–orbit coupling."], "values": {"mean_surface_energy_J_per_m2": 3.38, "work_function_eV": [4.75, 4.84], "mean_tensile_surface_stress_averaged_over_directions_N_per_m": 4.4, "outer_atoms_move_out_from_slab_middle_A": [{"Ti": 0.04, "W": -0.08}, {"W": -0.06}]}, "structure": {"cell": {"a": 4.474, "c": 6.326}, "sites": [["Ti", "1a", 0, 0, 0], ["W", "1b", 0, 0, 0.5], ["W", "1c", 0.5, 0.5, 0], ["W", "1d", 0.5, 0.5, 0.5], ["W", "4i", 0, 0.5, 0.2507]], "relaxed_in": "r²SCAN", "starting_structure": "a calculated one from the Open Quantum Materials Database", "slab": {"atoms": 24, "thickness_A": 13.4, "surface_cell": {"a": 4.47, "b": 6.33, "gamma": 90.0}}}, "ground_state": {"method": "r²SCAN", "program": "dft", "energy_above_hull_meV_per_atom": 0, "magnetic_order": "none"}, "run_times": {"this_property": ["The learned potential PET-OMat, first guess at the structure, which DFT may not use (8 atoms): 8 s on 4 vCPUs (AMD EPYC).", "The learned potential PET-OMat, screening and relaxations of candidate slabs, 4 runs (at most 112 atoms): from 17 s (1 face) to 2.2 min (13 faces) on 16 vCPUs, summing to 3.4 min.", "r²SCAN relaxation in a fixed cell (24 atoms, 54 k-points, cell with vacuum, 5 steps): 4 s on one H100 GPU.", "r²SCAN relaxation in a fixed cell, 4 runs (cell with vacuum): from 15 s (16 atoms, 81 k-points, 4 steps) to 2.2 min (48 atoms, 27 k-points, 6 steps) on 16 vCPUs, summing to 5.4 min.", "r²SCAN single point, 5 runs: from 20 s (8 atoms, 1,755 k-points) to 89 s (24 atoms, 117 k-points, cell with vacuum) on 4 vCPUs, summing to 4.0 min.", "r²SCAN single point, 5 runs: from 32 s (24 atoms, 91 k-points, cell with vacuum) to 2.4 min (48 atoms, 52 k-points, cell with vacuum) on 16 vCPUs (AMD EPYC), summing to 6.5 min.", "Together these used 4.3 vCPU-hours and 4 s of an H100.", "These runs were for 5 cuts of its faces together."]}}